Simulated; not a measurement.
{"film": "hydrogenated amorphous silicon carbonitride (SiCN:H) with 21% H", "guest": "Os", "method": "Plane-wave PAW DFT in our DFT code, at Γ, in fixed periodic cells with one added atom of the guest. Many starts were proposed by a learned potential, and r²SCAN found every structure here, with a cutoff of 330 eV, coarse grids and a held total spin. Energies are single points at those structures, with a free spin and the program's search for lower electronic states, in r²SCAN, r²SCAN+rVV10 and PBEsol at 570 eV, and in HSE06 and DD-PBE0 at 510 eV. (The cutoffs are smooth, and the program's warnings quote their upper ends, 10% higher.) Another method may prefer another site, spin or path than r²SCAN's. DD-PBE0 is PBE0 with 1/ε∞ of exact exchange, here 0.23. A full shell with a wide gap was tested for a magnetic state only in r²SCAN. There is no spin–orbit coupling, and no thermal or zero-point term. A cell's highest filled and lowest empty Kohn–Sham levels are given where they lie at the guest, shifted for its images, which can put them outside the gap.", "cells": "The film is modelled by 5 periodic cells, with no surface, which were chosen from 12 for a low energy and a wide gap. Each was built from chosen groups, with no dangling bond, by Wooten, Winer and Weaire's bond switching on our own rough springs, at a chosen 2.35 g/cm³, so its chemistry is assumed, and a deposited film has more defects. The learned potential PET-MAD-S 1.6 then relaxed each, with or without a brief anneal, and kept whichever of 60 or more local disturbances lowered it, and r²SCAN+rVV10 relaxed it to zero stress. This record uses 2 of them. Once relaxed, the first has one twofold N.", "check_against_measurements": "We found no measured energy of solution or charge level to check these against. Ten ions' bonds in silica, two silicate glasses and As₂Se₃ were a mean of 3.7% from those in X-ray absorption, and mostly too long, which missed our mark of 3%. The measured ions have compensating charges nearby, which these lack, and six are in a glass of another composition.", "known_errors": "Cells scatter by a median 0.14 eV, and in 10 trials another seed's first search moved the stablest energy by a mean of 0.15 eV (each about 6% of a typical one), and at worst by 0.65 eV. In cells four times as large, 9 energies at charge +1 moved by a mean of 0.02 eV (about 1%), 16 at +2 by 0.10 eV (2%), and 10 at higher charges by 0.25 eV (5%), and at worst by 0.53 eV. About a tenth of charged sites have a potential that is centred away from the guest, and can be further off. VASP's r²SCAN, at the same structures, differed from 21 energies of solution by a mean of 0.04 eV (1.5%). A search twice as hard found a site over 0.1 eV lower for 16 of 81 charges, and ended that much higher for 3. Real films have rarer and deeper sites, and other defects, than a few small cells do, and their density may differ.", "film_alone": {"atoms_in_a_cell": {"Si": 46, "N": 32, "C": 26, "H": 28}, "density_g_per_cm3": 2.51, "r²SCAN_permittivity_at_Γ_as_a_median_of_three_cells": {"static": 7.48, "optical": 4.29}, "gap_at_Γ_eV": {"r²SCAN": 3.16, "r²SCAN+rVV10": 3.14, "PBEsol": 2.68, "HSE06": 3.91, "DD-PBE0": 4.5}, "flaws_summed_over_these_cells": {"N with 2 bonds": 1, "C with 5 bonds": 1, "Si with 5 bonds": 1, "N with 4 bonds": 1}}, "definitions": "An energy of solution is that of moving one atom from its own crystal (hcp Os, relaxed in each semilocal method on a dense mesh), or from the vacuum, to the lowest site found in a cell. Any electrons go to or from the middle of that method's gap. A real contact sets another Fermi level, and each eV higher adds the charge × 1 eV, so a negative energy needn't mean that the metal dissolves. A charge is the whole cell's, and needn't be the guest's oxidation state. Its images are corrected by Kumagai and Oba's scheme. Charges from −1 to +4 were tried. A learned potential relaxed over 100 starts in a cell, in its voids and its bonds, and at each charge r²SCAN relaxed the lowest few and some others. The guest replaces no atom, so a slow reaction with the film could end lower. A charge has values only if r²SCAN leaves no loose electron, hole or spin in the film in at least half of the cells, though the film's own bonds may take up or give a pair of electrons. A level under 0 or over the gap lies in a band. Two of the film's atoms count as bonded up to 0.33 Å over their covalent radii's sum, unless both are Si, Ge, B or P and they share two or more N, O or C neighbours. A bond is listed as broken or made only if their distance also changes by over 0.5 Å, and a metal's contacts with metals, Si or Ge aren't listed.", "stablest_charge_at_mid-gap": {"r²SCAN": "0", "r²SCAN+rVV10": "0", "PBEsol": "0", "HSE06": "0", "DD-PBE0": "0"}, "its_mean_energy_of_solution_eV": {"from_its_crystal": {"PBEsol": 0.62}, "from_the_free_atom": {"r²SCAN": -7.49, "r²SCAN+rVV10": -7.96, "PBEsol": -8.85, "HSE06": -6.93, "DD-PBE0": -6.96}}, "references'_moments_μB": {"the_free_atom": 4.0}, "mean_charge_levels_over_the_valence_edge_eV": {"r²SCAN": {"+2/0": 0.29, "0/−1": 2.23}, "r²SCAN+rVV10": {"+3/+2": -0.63, "+2/0": 0.31, "0/−1": 2.22}, "PBEsol": {"+2/0": 0.29, "0/−1": 2.2}, "HSE06": {"+4/+2": -0.06, "+2/0": 0.76, "0/−1": 2.88}, "DD-PBE0": {"+4/+2": 0.23, "+2/0": 1.06, "0/−1": 3.17}}, "methods_agree_on": {"the_stablest_charge": true, "the_sign_from_its_crystal": true, "the_sign_from_the_free_atom": true}, "by_charge": {"−1": {"mean_from_its_crystal_eV": {"r²SCAN+rVV10": 1.26, "PBEsol": 1.48}, "mean_from_the_free_atom_eV": {"r²SCAN": -6.84, "r²SCAN+rVV10": -7.31, "PBEsol": -7.99, "HSE06": -6.0, "DD-PBE0": -6.04}, "r²SCAN_lowest_sites": {"cell 1": {"charge_correction_in_that_eV": 0.27, "film's_bonds_changed": {"broken": {"Si–C": 2, "Si–H": 1, "Si–N": 1, "N–H": 1}, "made": {"Si–N": 2}}, "neighbours_Å": "H 1.62, H 1.62, N 2.08, C 2.19, Si 2.35, Si 2.37", "guest's_Bader_charge_e": -0.4, "cell's_moment_μB": 1.0, "guest's_Hirshfeld_moment_μB": 0.55, "highest_filled_level": {"over_the_film's_valence_edge_eV": 1.81, "share_on_the_guest": 0.38}, "lowest_empty_level": {"over_the_film's_valence_edge_eV": 2.8, "share_on_the_guest": 0.4}, "atoms_within_3.6_Å_of_the_guest_xyz": "H 0.73 0.98 1.06; H -0.71 1.45 0.20; N -1.85 -0.53 -0.79; C 1.40 -1.41 0.91; Si 2.13 0.07 -0.99; Si 0.13 1.01 -2.14; N -1.06 -1.21 2.23; Si -0.01 -2.37 1.42; H 2.47 1.82 0.58; H -2.63 0.88 1.47; Si -2.41 -2.03 -0.22; Si 2.89 -0.37 1.43; N -1.13 -3.04 0.34; C 3.10 1.02 0.22; Si -2.72 -0.53 1.85; N -0.96 0.08 -3.20; Si -2.57 0.17 -2.18; C -0.45 2.84 -1.92; C 1.98 0.94 -2.66; Si 2.29 -2.68 -0.03; N 3.02 -1.51 -1.08"}, "cell 2": {"from_its_crystal_eV": 1.47, "charge_correction_in_that_eV": 0.27, "film's_bonds_changed": {"broken": {"Si–N": 2, "Si–C": 1, "Si–H": 1}}, "neighbours_Å": "H 1.62, Si 2.31, Si 2.32, Si 2.37, N 2.41, C 2.44", "guest's_Bader_charge_e": -0.77, "cell's_moment_μB": 1.0, "guest's_Hirshfeld_moment_μB": 0.49, "highest_filled_level": {"over_the_film's_valence_edge_eV": 1.22, "share_on_the_guest": 0.25}, "lowest_empty_level": {"over_the_film's_valence_edge_eV": 2.27, "share_on_the_guest": 0.38}}}}, "0": {"mean_from_its_crystal_eV": {"PBEsol": 0.62}, "mean_from_the_free_atom_eV": {"r²SCAN": -7.49, "r²SCAN+rVV10": -7.96, "PBEsol": -8.85, "HSE06": -6.93, "DD-PBE0": -6.96}, "r²SCAN_lowest_sites": {"cell 1": {"film's_bonds_changed": {"broken": {"Si–C": 2, "Si–H": 1, "Si–N": 1, "N–H": 1}, "made": {"Si–N": 2}}, "guest's_Bader_charge_e": -0.22, "cell's_moment_μB": 0, "lowest_empty_level": {"over_the_film's_valence_edge_eV": 2.22, "share_on_the_guest": 0.38}}, "cell 2": {"from_its_crystal_eV": 0.53, "film's_bonds_changed": {"broken": {"Si–N": 2, "Si–C": 1, "Si–H": 1}}, "neighbours_Å": "H 1.64, N 2.13, N 2.22, Si 2.31, Si 2.35, Si 2.37, C 2.39", "guest's_Bader_charge_e": -0.58, "cell's_moment_μB": 0, "lowest_empty_level": {"over_the_film's_valence_edge_eV": 2.92, "share_on_the_guest": 0.3}}}}, "+1": {"mean_from_its_crystal_eV": {"r²SCAN+rVV10": 2.7, "PBEsol": 2.79}, "mean_from_the_free_atom_eV": {"r²SCAN": -5.39, "r²SCAN+rVV10": -5.87, "PBEsol": -6.68, "HSE06": -4.93, "DD-PBE0": -4.95}, "r²SCAN_lowest_sites": {"cell 1": {"charge_correction_in_that_eV": 0.24, "film's_bonds_changed": {"broken": {"Si–C": 2, "Si–N": 2, "Si–H": 2, "N–H": 1}, "made": {"Si–N": 4, "Si–C": 1, "Si–H": 1}}, "neighbours_Å": "H 1.58, H 1.59, N 2.00, C 2.19, Si 2.34, N 2.56, Si 2.62", "guest's_Bader_charge_e": 0.41, "cell's_moment_μB": 1.0, "lowest_empty_level": {"over_the_film's_valence_edge_eV": -0.03, "share_on_the_guest": 0.51}, "atoms_within_3.6_Å_of_the_guest_xyz": "H -0.03 1.27 0.93; H 1.40 -0.01 0.75; N -0.42 -1.62 1.09; C 0.91 1.53 -1.27; Si 1.44 -0.21 -1.84; N -1.94 0.62 -1.54; Si -1.00 2.09 -1.23; N 0.36 -1.33 -2.55; Si -1.44 -0.82 -2.51; H -2.32 -0.01 2.03; Si -1.90 -1.41 2.15; Si 1.02 -2.57 1.69; Si -1.16 -3.25 0.60; Si 1.97 2.93 -0.47"}, "cell 2": {"from_its_crystal_eV": 1.89, "charge_correction_in_that_eV": 0.17, "film's_bonds_changed": {"broken": {"Si–N": 2, "Si–C": 1}}, "neighbours_Å": "H 1.79, N 2.06, N 2.13, Si 2.31, C 2.33, Si 2.41", "guest's_Bader_charge_e": -0.08, "cell's_moment_μB": 1.0, "guest's_Hirshfeld_moment_μB": 0.66, "lowest_empty_level": {"over_the_film's_valence_edge_eV": 0.28, "share_on_the_guest": 0.5}, "atoms_within_3.6_Å_of_the_guest_xyz": "H -0.53 1.66 -0.42; N -1.09 -0.43 -1.69; N 0.24 -2.12 0.04; Si -1.05 -0.56 1.98; C 1.79 -0.35 1.44; Si 2.39 0.26 -0.14; Si -0.76 1.23 -2.03; Si 1.11 -2.07 1.63; N 2.41 -1.04 -1.30; N 0.92 1.16 -2.59; N -2.37 -1.59 1.23; Si -1.52 -2.76 0.22; Si 1.47 -2.53 -1.20; H -1.85 2.18 1.37; Si 1.61 -0.52 -2.77; H -2.91 1.56 0.12; H 0.41 1.31 3.02; Si -1.13 -1.99 -2.53; C -0.13 -1.93 2.88"}}}, "+2": {"mean_from_its_crystal_eV": {"r²SCAN": 3.17, "r²SCAN+rVV10": 3.11, "PBEsol": 2.73}, "mean_from_the_free_atom_eV": {"r²SCAN": -4.92, "r²SCAN+rVV10": -5.45, "PBEsol": -6.74, "HSE06": -4.54, "DD-PBE0": -4.57}, "r²SCAN_lowest_sites": {"cell 1": {"film's_bonds_changed": {"broken": {"Si–N": 3, "Si–H": 1, "Si–C": 5, "C–H": 1}, "made": {"Si–Si": 1, "Si–N": 4, "Si–C": 1, "C–N": 1}}, "neighbours_Å": "H 1.62, H 1.63, C 1.92, N 2.28, Si 2.31, Si 2.35, Si 2.41, Si 2.43", "guest's_Bader_charge_e": -0.78, "cell's_moment_μB": 0, "atoms_within_3.6_Å_of_the_guest_xyz": "H -0.64 0.84 1.23; H 1.17 -0.26 1.09; C -1.88 -0.11 -0.36; N 1.18 -1.61 -1.09; Si -0.26 -1.71 1.54; Si -0.23 -1.12 -2.05; Si 1.54 1.85 0.01; Si -0.94 2.01 -0.98; N 0.83 2.51 -1.58; N -3.03 0.13 -0.58; N 0.52 -1.34 3.10; N -1.81 -1.91 2.25; C 0.86 3.12 1.28; N -1.83 3.00 0.26; C 0.10 0.01 -3.52; H 3.09 -1.14 1.29; C -0.08 -3.44 0.88"}, "cell 2": {"from_its_crystal_eV": 3.91, "film's_bonds_changed": {"broken": {"Si–N": 2, "Si–C": 1}}, "neighbours_Å": "H 1.79, N 2.05, N 2.13, Si 2.31, C 2.33, Si 2.43", "guest's_Bader_charge_e": -0.04, "cell's_moment_μB": 0.0, "guest's_Hirshfeld_moment_μB": 0.62}}}, "+3": {"mean_from_its_crystal_eV": {"r²SCAN": 5.32, "r²SCAN+rVV10": 5.31, "PBEsol": 5.1}, "mean_from_the_free_atom_eV": {"r²SCAN": -2.77, "r²SCAN+rVV10": -3.25, "PBEsol": -4.37, "HSE06": -2.52, "DD-PBE0": -2.53}, "r²SCAN_lowest_sites": {"cell 1": {"from_its_crystal_eV": 4.09, "charge_correction_in_that_eV": 1.9, "film's_bonds_changed": {"broken": {"Si–N": 3, "Si–C": 4}, "made": {"Si–C": 1, "Si–N": 4}}, "neighbours_Å": "H 1.67, N 1.96, C 2.01, N 2.02, Si 2.25, N 2.37, Si 2.96", "guest's_Bader_charge_e": 0.58, "cell's_moment_μB": 1.0, "guest's_Hirshfeld_moment_μB": 0.7, "highest_filled_level": {"over_the_film's_valence_edge_eV": -1.31, "share_on_the_guest": 0.41}, "lowest_empty_level": {"over_the_film's_valence_edge_eV": -0.01, "share_on_the_guest": 0.54}}, "cell 2": {"from_its_crystal_eV": 6.55, "charge_correction_in_that_eV": 1.66, "film's_bonds_changed": {"broken": {"Si–N": 2, "Si–C": 1}}, "guest's_Bader_charge_e": 0.36, "cell's_moment_μB": 1.0, "guest's_Hirshfeld_moment_μB": 0.01, "atoms_within_3.6_Å_of_the_guest_xyz": "H -0.45 1.70 -0.23; N -1.15 -0.31 -1.64; N 0.15 -2.08 0.27; N 1.86 -0.67 -0.96; Si 2.36 0.55 0.16; Si -1.04 -0.43 2.17; C 1.78 -0.21 1.67; Si -0.83 1.38 -1.89; Si 1.11 -1.93 1.83; Si 1.33 -2.44 -1.00; N 0.80 1.36 -2.53; Si 1.38 -0.33 -2.68; N -2.38 -1.43 1.42; Si -1.60 -2.65 0.42; Si -1.19 -1.92 -2.40; H -2.81 1.84 0.27; H -1.86 2.37 1.67; H 0.37 1.44 3.21; C -0.14 -1.78 3.08; C 0.70 -2.20 -2.73"}}}, "+4": {"mean_from_its_crystal_eV": {"r²SCAN": 7.57, "r²SCAN+rVV10": 7.55, "PBEsol": 7.11}, "mean_from_the_free_atom_eV": {"r²SCAN+rVV10": -1.01, "PBEsol": -2.35, "DD-PBE0": -0.53}, "r²SCAN_lowest_sites": {"cell 1": {"charge_correction_in_that_eV": 3.38, "film's_bonds_changed": {"broken": {"Si–N": 3, "Si–C": 4}, "made": {"Si–C": 1, "Si–N": 4}}, "neighbours_Å": "H 1.67, N 1.88, C 1.94, N 1.95, N 2.65", "guest's_Bader_charge_e": 0.84, "cell's_moment_μB": 0, "lowest_empty_level": {"over_the_film's_valence_edge_eV": -1.18, "share_on_the_guest": 0.44}, "atoms_within_3.6_Å_of_the_guest_xyz": "H -0.06 -1.58 0.52; N 0.97 0.36 1.57; C -1.88 -0.03 0.48; N 0.72 1.44 -1.09; Si 0.03 -1.98 -1.27; H -2.09 0.76 1.21; N -0.18 -0.73 -2.54; H -2.40 -0.96 0.73; Si 1.81 1.96 1.50; Si -0.51 2.47 -1.74; Si -2.93 0.59 -1.04; Si 2.74 -1.41 -0.95; Si 2.38 1.84 -1.36; C 1.66 -2.77 -1.11; C 2.65 0.00 -2.16; N -0.85 3.33 -0.30; Si 1.55 -0.05 3.19"}, "cell 2": {"from_its_crystal_eV": 8.24, "charge_correction_in_that_eV": 2.92, "film's_bonds_changed": {"broken": {"Si–C": 3, "Si–H": 1}, "made": {"Si–N": 1, "Si–C": 1}}, "guest's_Bader_charge_e": 0.27, "cell's_moment_μB": 0, "lowest_empty_level": {"over_the_film's_valence_edge_eV": 0.26, "share_on_the_guest": 0.31}}}}}, "doubts": ["Some of these results are doubtful; see the notes after them."], "notes_on_the_results": {"doubts": ["At charge −1 in cell 1, the guest binds to or undoes a flaw of the cell's own (C with 5 bonds, N with 2 bonds), which may hold some of the charge, and may be rarer in a real film.", "At charge −1 in cell 1, a site that was lower only by the film's own settling was passed over.", "At charge −1 in cell 1, the film ends 0.22 eV lower in r²SCAN once the guest is taken out again, and that gain isn't counted.", "At charge −1 in cell 2, the guest binds to or undoes a flaw of the cell's own (N with 4 bonds, Si with 5 bonds), which may hold some of the charge, and may be rarer in a real film.", "At charge 0 in cell 1, the guest binds to or undoes a flaw of the cell's own (C with 5 bonds, N with 2 bonds), which may hold some of the charge, and may be rarer in a real film.", "At charge 0 in cell 1, a site that was lower only by the film's own settling was passed over.", "At charge 0 in cell 1, the film ends 0.22 eV lower in r²SCAN once the guest is taken out again, and that gain isn't counted.", "At charge 0 in cell 2, the guest binds to or undoes a flaw of the cell's own (N with 4 bonds, Si with 5 bonds), which may hold some of the charge, and may be rarer in a real film.", "At charge +1 in cell 1, the guest binds to or undoes a flaw of the cell's own (C with 5 bonds, N with 2 bonds), which may hold some of the charge, and may be rarer in a real film.", "At charge +1 in cell 1, the film ends 2.05 eV lower in r²SCAN once the guest is taken out again, and that gain isn't counted.", "At charge +1 in cell 2, the guest binds to or undoes a flaw of the cell's own (N with 4 bonds, Si with 5 bonds), which may hold some of the charge, and may be rarer in a real film.", "At charge +2 in cell 1, the guest binds to or undoes a flaw of the cell's own (C with 5 bonds, N with 2 bonds), which may hold some of the charge, and may be rarer in a real film.", "At charge +2 in cell 2, in r²SCAN, r²SCAN+rVV10, PBEsol, HSE06 and DD-PBE0, a hole lies in the film, or in a new bond between its anions.", "At charge +2 in cell 2, the state in r²SCAN, r²SCAN+rVV10, PBEsol, HSE06 and DD-PBE0 has a moment of about 0 μB, but the structure was found with 2.", "At charge +2 in cell 2, the program questions the state or energy in HSE06 and DD-PBE0 (gap_may_close).", "At charge +2 in cell 2, the guest binds to or undoes a flaw of the cell's own (N with 4 bonds, Si with 5 bonds), which may hold some of the charge, and may be rarer in a real film.", "At charge +2, the cells' sites rank quite differently in PBEsol than in r²SCAN, so the mean there is probably too high, and its levels unsure.", "At charge +3 in cell 1, the guest binds to or undoes a flaw of the cell's own (C with 5 bonds, N with 2 bonds), which may hold some of the charge, and may be rarer in a real film.", "At charge +3 in cell 1, the film ends 0.12 eV lower in r²SCAN once the guest is taken out again, and that gain isn't counted.", "At charge +3 in cell 2, in r²SCAN, r²SCAN+rVV10, PBEsol, HSE06 and DD-PBE0, a hole lies in the film, or in a new bond between its anions.", "At charge +3 in cell 2, the guest binds to or undoes a flaw of the cell's own (N with 4 bonds, Si with 5 bonds), which may hold some of the charge, and may be rarer in a real film.", "At charge +4 in cell 1, the guest binds to or undoes a flaw of the cell's own (C with 5 bonds, N with 2 bonds), which may hold some of the charge, and may be rarer in a real film.", "At charge +4 in cell 1, the film ends 0.12 eV lower in r²SCAN once the guest is taken out again, and that gain isn't counted.", "At charge +4 in cell 2, the guest binds to or undoes a flaw of the cell's own (N with 4 bonds, Si with 5 bonds), which may hold some of the charge, and may be rarer in a real film."]}, "run_times": ["the guest's starting places, by geometry alone, 2 runs: 13 to 16 s each on 4 vCPUs (AMD EPYC 9755).", "relaxations with a learned potential, and not DFT, 24 runs (133 atoms): 7 to 45 s each on one shared H100.", "relaxations at each charge, in r²SCAN at the searches' cutoff, in our DFT code, 2 runs (133 atoms): 302 to 366 s each on one H100.", "single points in r²SCAN, then r²SCAN+rVV10, then PBEsol, with the search for lower states, in our DFT code, 14 runs (132 to 133 atoms): 62 to 527 s each on 8 vCPUs (AMD EPYC, AMD EPYC 9755).", "single points in HSE06, then DD-PBE0, with the search for lower states, in our DFT code, 2 runs (132 atoms): 12 s each on one H200.", "relaxations at each charge, in r²SCAN at the searches' cutoff, in our DFT code (133 atoms): 4,497 s on 4 vCPUs (AMD EPYC 9755).", "relaxations of the film with the guest taken out, in r²SCAN at the searches' cutoff, in our DFT code, 6 runs (132 atoms): 131 to 1,017 s each on 4 vCPUs (AMD EPYC 9755).", "single points in r²SCAN, with the search for lower states, in our DFT code, 6 runs (132 atoms): 47 to 344 s each on 8 vCPUs (AMD EPYC 9755).", "single points in HSE06, then DD-PBE0, with the search for lower states, in our DFT code (133 atoms): 232 s on 16 vCPUs (AMD EPYC).", "single points in HSE06, then DD-PBE0, with the search for lower states, in our DFT code, 11 runs (133 atoms): 24 to 56 s each on one H100.", "the free atom in r²SCAN, in our DFT code (1 atoms): 30 s on 8 vCPUs (AMD EPYC).", "the free atom in r²SCAN+rVV10, in our DFT code (1 atoms): 38 s on 8 vCPUs (AMD EPYC).", "the free atom in PBEsol, in our DFT code (1 atoms): 22 s on 8 vCPUs (AMD EPYC).", "the free atom in HSE06, in our DFT code (1 atoms): 49 s on 8 vCPUs (AMD EPYC).", "the free atom in DD-PBE0, in our DFT code (1 atoms): 105 s on 8 vCPUs (AMD EPYC 9755).", "the guest's own crystal, relaxed in r²SCAN, in our DFT code (2 atoms): 19 s on 8 vCPUs (AMD EPYC).", "the guest's own crystal, relaxed in r²SCAN+rVV10, in our DFT code (2 atoms): 22 s on 8 vCPUs (AMD EPYC).", "the guest's own crystal, relaxed in PBEsol, in our DFT code (2 atoms): 13 s on 8 vCPUs (AMD EPYC)."]}